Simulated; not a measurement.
{"formula": "Ag3SnCl7", "space_group": "Cm", "property": "spin–orbit splittings at the band edges", "method": {"name": "r²SCAN with spin–orbit coupling", "program": "our DFT code", "known_error": "In our tests on 11 semiconductors with no atom heavier than tellurium, r²SCAN's split-off energies were typically 5% under the measured ones (in Carrier and Wei, arXiv:cond-mat/0403409), while its gaps are usually too narrow, and its spin splittings have had only one test against measurement (Sakano et al., arXiv:1205.3005)."}, "notes": ["The bands, and so the gap, were made self-consistent with spin–orbit coupling, with no atom moved.", "Coordinates of k are in the reciprocal axes of the conventional cell.", "The remaining notes are on the crystal's structure and ground state.", "r²SCAN+rVV10 puts Cu's and Ag's filled d levels too high, so such a compound's gap is typically 1 to 2 eV too narrow, and can close."], "caution": "The crystal's structure or ground state is in some doubt; see the notes after the results.", "structure": {"cell": {"a": 8.486, "b": 10.08, "c": 6.357, "beta": 104.87}, "sites": [["Ag", "2a", 0, 0, 0], ["Ag", "4b", 0.0451, 0.2545, 0.4313], ["Sn", "2a", 0.5275, 0, 0.9174], ["Cl", "2a", 0.0268, 0, 0.4061], ["Cl", "2a", 0.3298, 0, 0.1349], ["Cl", "2a", 0.7337, 0, 0.7011], ["Cl", "4b", 0.1844, 0.3209, 0.1388], ["Cl", "4b", 0.3754, 0.1775, 0.6865]], "relaxed_in": "r²SCAN+rVV10", "starting_structure": "a calculated one from the Alexandria database"}, "values": {"r²SCAN_gap_without_the_coupling_eV": 1.46, "r²SCAN_gap_with_the_coupling_eV": 1.44, "valence_top_at": "zone-boundary point k = (0, 0, 0.5)", "conduction_bottom_at": "Γ", "valence_spin_splitting_meV": 0, "valence_spin_splitting_coefficient_α_eV_Å": "under 0.05", "conduction_spin_splitting_meV": 0, "conduction_spin_splitting_coefficient_α_eV_Å": "under 0.05"}, "ground_state": {"method": "r²SCAN+rVV10", "program": "our DFT code", "energy_above_hull_meV_per_atom": 57, "magnetic_order": "none"}, "repeats": [{"of": "a study of the band edges with spin–orbit coupling", "report": ["VASP calculated the crystal again in r²SCAN with spin–orbit coupling, self-consistently and with no atom moved. VASP's levels were taken at the k-points of our DFT code's edges. The bands without the coupling are our DFT code's, and so is the finding of which levels have opposed spins.", "Band gap with the coupling: 1.44 eV, indirect, from the zone-boundary point k = (0, 0, 0.5) to Γ. At the conduction edge's k-point the direct gap is only 90 meV wider. Here k is in the reciprocal axes of the conventional cell.", "Without the coupling, neither edge is a threefold level that lies clear of the other bands, so no split-off energy is given.", "Spins at the valence edge: the band's two branches lie within 1 meV of each other. Near the zone-boundary point k = (0, 0, 0.5) they have no splitting that is linear in k, or one with a coefficient under 0.05 eV Å. The fit gives about 0.015, which is too small for this tool to resolve.", "Spins at the conduction edge: the band's two branches lie within 1 meV of each other. Near Γ they have no splitting that is linear in k, or one with a coefficient under 0.05 eV Å. The fit gives about 0.013, which is too small for this tool to resolve."]}], "notes_on_the_results": {"notes": ["Without the coupling, neither edge is a threefold level that lies clear of the other bands, so no split-off energy is given.", "Spins at the valence edge: the band's two branches lie within 1 meV of each other. Near the zone-boundary point k = (0, 0, 0.5) they have no splitting that is linear in k, or one with a coefficient under 0.05 eV Å. The fit gives about 0.014, which is too small to be resolved here.", "Spins at the conduction edge: the band's two branches lie within 1 meV of each other. Near Γ they have no splitting that is linear in k, or one with a coefficient under 0.05 eV Å. The fit gives about 0.011, which is too small to be resolved here.", "The remaining notes are on the crystal's structure and ground state.", "The crystal's relaxation moved far from the starting structure.", "Started from a learned potential's guess instead, DFT relaxes the crystal into another form, with space group Cm and 24.95 Å³ per atom, which is 3 meV per atom lower."]}, "run_times": {"this_property": ["Our DFT code, r²SCAN single point, 2 runs (11 atoms): 19 s (40 k-points) and 49 s (144 k-points) on 4 vCPUs (Intel Xeon).", "Our DFT code, r²SCAN single point with band energies (11 atoms, 40 k-points, bands at 92 k-points): 13 s on 16 vCPUs (Intel Xeon).", "Our DFT code, r²SCAN single point with band energies (11 atoms, 40 k-points, bands at 10 k-points): 16 s on 4 vCPUs (Intel Xeon).", "Our DFT code, r²SCAN+SOC single point with band energies (11 atoms, 40 k-points, with a search for the band edges over many further k-points): 56 s on 16 vCPUs (Intel Xeon).", "Together these used 24 vCPU-minutes."]}}